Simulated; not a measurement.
{"film": "amorphous InGaZnO₄ (cooled at 270 K/ps)", "defect": "an oxygen vacancy", "method": "Plane-wave PAW DFT in VASP 6.6.1, with the potentials In_d, Ga_d_GW, Zn, O and H, at 450 eV, in a periodic amorphous cell of about 72 metal atoms, made self-consistent at the one k-point (¼, ¼, ¼). Each run begins with a rough one in PBEsol, which in a charged cell gives a BRMIX warning, as it starts from neutral atoms. Every run is a single point at a structure that r²SCAN relaxed in our DFT code, in a cell that a learned potential had quenched. A defect's structure is a minimum from a search about one site. It needn't be the lowest there, nor its charge the stable one. The cell has one defect for about 100 O, and a uniform background cancels any charge. Its O are matched to the perfect film's by the least movement, which also names any vacant site, and a distance from the defect is from the nearest of that site and its H. r²SCAN and LAK are meta-GGAs, and HSE06 is a screened hybrid. A hyperfine coupling, as ESR or ENDOR sees it, is between the cell's one unpaired electron and a nucleus, with the atoms at rest, scalar relativity and no spin–orbit coupling. It has an isotropic (Fermi contact) part and a dipolar one, and its principal values include both. The core's polarisation is included for O, and left out for the metals. The nuclear g-factors are 5.586 for ¹H, −0.758 for ¹⁷O, 1.231 for ¹¹⁵In, 1.344 for ⁶⁹Ga and 0.350 for ⁶⁷Zn, from PySCF's table. An atom's spin is that within its own sphere, so the atoms' spins add up to less than one, and H's small sphere holds only about 37% of a neutral H atom's. The spread is the share of the atoms over which the spin lies, by the participation ratio of their spins' sizes. The pattern's standard deviation is that in field of all the ESR lines together, resolved splittings included, from the couplings of all the cell's In, Ga and H, taken as those isotopes, over all directions, at a g of 2 and in a much greater field. It isn't one line's width, and where one nucleus gives most of it, ESR may see separate lines. In, Ga and Zn count as bonded to O within 2.65, 2.35 and 2.5 Å, and to H within 2.45, 2.2 and 2.25, and H to O within 1.3.", "film's_making": "The film is modelled by 8 cubic, periodic and stoichiometric cells of 168 atoms, with no surface and no hydrogen of their own. A learned potential cooled each from a melt, at 270 K/ps from 1,900 to 700 K, at no pressure. r²SCAN relaxed the cells to zero pressure, though a cube keeps a shear stress of about 1 GPa, and aged them: it put a vacancy (neutral, and +2) or a proton at each O, or a hydride beside each metal atom, relaxed, undid that and relaxed again, and kept any form that was over 0.04 eV lower with no O–O or metal–metal bond. A wider search can still find lower ones. A sputtered or ALD film isn't made so, and its structure may differ.", "known_errors": "Such a form is almost never the stable one, and many sites have none. Of about 2,100, 99% lay over the mean of the two neighbouring charges in HSE06, and a neutral H atom by 1.7 to 3.2 eV. In eight small radicals in r²SCAN, each element's largest principal values were on average within 3% of those of PySCF with all electrons. In another, whose spin lies in a p orbital of O, r²SCAN's isotropic part there was 50% too large, and HSE06's 4%. At a Zn with spin in its d shell, the core's term that is left out can exceed the isotropic coupling. In six defects' cells in r²SCAN, four k-points moved the largest isotropic coupling by at most 3%, though in three the gap closed, so a larger cell, which wasn't tried, might not hold the electron so. LAK's and HSE06's values are at r²SCAN's structure, and would differ at their own. No second code has repeated a film.", "lab_check": "Against the largest principal values at ten nuclei, of interstitial Zn in ZnSe, H in CaF₂, muonium in MgO and the radicals ZnH, GaO and InO, HSE06's median miss was 5%, with eight within 30%, which passes our bars of 15% and three quarters. r²SCAN's was 5%, and LAK's 6%. But the only Ga and In among them, in GaO and InO, were 46 and 68% too small in HSE06, 30 and 44% in r²SCAN, and 10 and 12% in LAK. We found no measured coupling of a vacancy, or in a film.", "series": "Hyperfine couplings: oxygen vacancies in amorphous InGaZnO₄ (cooled at 270 K/ps)", "cell": {"name": "cell 4, site 121", "atoms_with_no_defect": "In24 Ga24 Zn24 O96", "side_Å": 12.87, "film's_density_g/cm³": 5.75}, "charge": "+1", "metals_about_the_vacant_site_in_the_perfect_film": "InGaZn", "atoms_within_4_Å_of_the_defect_or_described_below,_by_their_numbers_in_this_cell,_xyz_in_Å": "the vacant site: 0.00 0.00 0.00; Zn 62: -0.48 1.15 1.13; Ga 39: -1.95 -0.90 0.03; In 2: -0.44 0.26 -2.43; O 150: 1.08 1.68 1.91; O 119: -1.91 -1.25 -1.76; O 99: -1.59 -2.32 1.12; O 164: -1.98 2.21 0.65; O 92: 0.58 -1.57 -2.61; O 108: -1.64 0.12 2.66; O 124: 1.02 1.72 -2.41; O 76: 1.32 -2.81 0.74; Ga 42: -0.92 -1.57 2.66; O 109: 0.83 -1.22 3.03; Ga 32: 2.66 -2.21 -0.33; O 123: 3.02 -0.91 -1.59; O 115: -2.23 1.45 -2.39; O 148: -3.57 -0.16 0.39; Zn 50: 2.87 1.60 -1.74; Zn 68: -0.30 -3.71 0.54; In 17: -1.84 4.32 0.67", "about_this_form": ["The perfect film here is a lower form of the cell, to which the search for this defect led."], "electrons": "one more than O²⁻, OH⁻, H⁻ and H₂ need", "spin's_spread": {"r²SCAN": 0.054, "LAK": 0.053, "HSE06": 0.047}, "atom_with_the_most_spin_in_its_sphere": {"r²SCAN": "Ga 39", "LAK": "Ga 39", "HSE06": "Ga 39"}, "nuclei,_which_are_any_H_and_the_atoms_with_the_most_spin_or_contact_density": [{"nucleus": "⁶⁹Ga of atom 39", "neighbours": "O at 1.82, 1.82 and 1.83 Å; nearest metal Zn at 2.75 Å", "from_the_defect_Å": 2.15, "in_the_perfect_film": "O at 1.79, 1.84, 1.84 and 1.89 Å; nearest metal Ga at 2.92 Å", "moved_from_there_Å": 0.88, "spin_in_s,_p_and_d": {"r²SCAN": "0.055 0.086 0.014", "LAK": "0.056 0.087 0.014", "HSE06": "0.059 0.091 0.016"}, "isotropic_coupling_MHz": {"r²SCAN": 1042, "LAK": 1052, "HSE06": 1091}, "principal_values_MHz": {"r²SCAN": [981, 982, 1162], "LAK": [987, 988, 1181], "HSE06": [1027, 1028, 1217]}}, {"nucleus": "⁶⁷Zn of atom 62", "neighbours": "O at 1.82, 1.90 and 2.18 Å; nearest metal Ga at 2.75 Å", "from_the_defect_Å": 1.68, "in_the_perfect_film": "O at 1.84, 1.90, 1.93 and 2.22 Å; nearest metal Ga at 2.69 Å", "moved_from_there_Å": 0.49, "spin_in_s,_p_and_d": {"r²SCAN": "0.025 0.044 0.019", "LAK": "0.025 0.045 0.018", "HSE06": "0.028 0.045 0.016"}, "isotropic_coupling_MHz": {"r²SCAN": 111, "LAK": 103, "HSE06": 118}, "principal_values_MHz": {"r²SCAN": [105, 129], "LAK": [90, 97, 122], "HSE06": [106, 112, 137]}}, {"nucleus": "¹⁷O of atom 119", "neighbours_(and_how_many_O_each_metal_has)": "Ga at 1.83 Å (3 O), In at 2.17 Å (6 O), In at 2.21 Å (5 O), In at 2.21 Å (6 O)", "from_the_defect_Å": 2.88, "in_the_perfect_film": "Ga at 1.84 Å (4 O), In at 2.12 Å (6 O), In at 2.16 Å (6 O), In at 2.20 Å (6 O)", "moved_from_there_Å": 0.03, "spin_in_s,_p_and_d": {"r²SCAN": "0.006 0.060 0.000", "LAK": "0.006 0.063 0.000", "HSE06": "0.006 0.059 0.000"}, "isotropic_coupling_MHz": {"r²SCAN": -50.7, "LAK": -51.8, "HSE06": -50.9}, "principal_values_MHz": {"r²SCAN": [-38.3, -38.5, -75.3], "LAK": [-39.9, -40.0, -75.5], "HSE06": [-38.5, -38.6, -75.5]}}, {"nucleus": "¹⁷O of atom 99", "neighbours_(and_how_many_O_each_metal_has)": "Ga at 1.82 Å (3 O), Ga at 1.84 Å (4 O), Zn at 1.99 Å (4 O)", "from_the_defect_Å": 3.02, "in_the_perfect_film": "Ga at 1.79 Å (4 O), Ga at 1.88 Å (5 O), Zn at 2.01 Å (5 O)", "moved_from_there_Å": 0.14, "spin_in_s,_p_and_d": {"r²SCAN": "0.002 0.055 0.000", "LAK": "0.003 0.057 0.000", "HSE06": "0.003 0.054 0.000"}, "isotropic_coupling_MHz": {"r²SCAN": -20.0, "HSE06": -19.0}, "principal_values_MHz": {"r²SCAN": [-8.5, -8.8, -42.7], "LAK": [-11.1, -11.3, -44.3], "HSE06": [-7.5, -8.0, -41.6]}}, {"nucleus": "¹¹⁵In of atom 2", "neighbours": "O at 2.06, 2.10, 2.15, 2.19 and 2.21 Å; nearest metal Ga at 2.99 Å", "from_the_defect_Å": 2.48, "in_the_perfect_film": "O at 2.09, 2.12, 2.15, 2.20, 2.23 and 2.42 Å; nearest metal Ga at 3.19 Å", "moved_from_there_Å": 0.41, "spin_in_s,_p_and_d": {"r²SCAN": "0.002 0.006 0.006", "LAK": "0.001 0.004 0.006", "HSE06": "0.003 0.006 0.006"}, "isotropic_coupling_MHz": {"r²SCAN": 75, "LAK": 26, "HSE06": 81}, "principal_values_MHz": {"r²SCAN": [63, 64, 97], "LAK": [14, 15, 48], "HSE06": [69, 69, 105]}}, {"nucleus": "¹¹⁵In of atom 17", "neighbours": "O at 2.09, 2.12, 2.12, 2.22, 2.22 and 2.34 Å; nearest metal Ga at 3.13 Å", "from_the_defect_Å": 4.75, "in_the_perfect_film": "O at 2.09, 2.13, 2.13, 2.21, 2.24 and 2.27 Å; nearest metal Ga at 3.10 Å", "moved_from_there_Å": 0.12, "spin_in_s,_p_and_d": {"r²SCAN": "0.002 0.002 0.001", "LAK": "0.002 0.002 0.001", "HSE06": "0.002 0.002 0.001"}, "isotropic_coupling_MHz": {"r²SCAN": 70.9, "LAK": 59.9, "HSE06": 61.0}, "principal_values_MHz": {"r²SCAN": [67.3, 67.8, 77.7], "LAK": [56.2, 56.7, 66.8], "HSE06": [57.5, 57.9, 67.5]}}], "ESR_pattern's_standard_deviation_mT": {"whole": {"r²SCAN": 44.0, "LAK": 43.4, "HSE06": 45.7}, "without_the_nucleus_that_adds_most": {"r²SCAN": 14.0, "LAK": 10.2, "HSE06": 13.2}}, "run_times": ["r²SCAN single point with spin, and hyperfine couplings, in VASP (167 atoms): 2,108 s on 16 vCPUs (Intel Xeon).", "LAK single point with spin, and hyperfine couplings, in VASP (167 atoms): 2,440 s on 16 vCPUs (Intel Xeon).", "HSE06 single point with spin, and hyperfine couplings, in VASP (167 atoms): 3,608 s on 32 vCPUs (Intel Xeon)."]}